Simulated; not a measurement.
{"material": "amorphous SiO₂/largely crystalline HfO₂ with an oxide layer of 50% Ta and 50% V", "family": "dipole layers between amorphous silica and largely crystalline hafnia", "design": {"dopant": "Ta", "codopant": "V", "share": 50}, "added_cations_1e14_per_cm2": {"Ta": 3.63, "V": 3.63}, "method": "Learned potentials made this structure. NEP89 quenched the two films, and PET-MAD relaxed them, and then, with every mass set to 25 u, melted the middle of the stack at 5000 K, held it at 3200 K for 4.5 ps, cooled it to 1400 K in 9 ps and then to 100 K, and relaxed it. r²SCAN at 500 eV (PAW, Γ point, dipole correction) then relaxed it for up to 12 steps, towards 0.12 eV/Å. Atoms tagged 0 stayed where the potentials put them, and those tagged 2 moved as one body. The undoped stacks' and crystalline oxides' values were calculated beforehand in the DFT code, with the same PAW files. A threshold shift is the vacuum step of a blank, which is the same stack with a layer of HfO₂, less this stack's.", "check_against_measurements": "This method missed its check: for six elements, differences between mean shifts were 0.32 V off, where 0.25 was allowed and predicting no change gives 0.44. That supports a large change's direction, and not its size. The other quantities are unchecked. No measured shift was compared for V.", "limits": "There is no silicon channel, gate metal or fixed charge, and the layer was put at the interface by hand. The potentials have no explicit long-range electrostatics. PET-MAD's energies favour large dipoles more than r²SCAN's do, so it probably exaggerates differences between layers. The slab's free faces can set its gap. The melt's height is fixed by an assumed volume for each oxide, which the added thickness mostly repeats.", "note": "This is one small glass. Its step scatters from glass to glass by 0.6 to 1.2 V, depending on the layer, so only the mean of many is a prediction. A state's shares are as the DFT code divides it among the atoms, and another division would give other shares.", "zero_of_the_shifts": "The blank only adds HfO₂ to HfO₂, which should shift nothing, yet its vacuum step lies 0.26 ± 0.05 V from that of the stack with no layer, for an unknown cause. So the zero of these shifts is unsure by about that much, and those from the blank were mostly more negative than the measured ones.", "threshold_shift_of_all_cells_V": {"mean": -0.324, "standard_error": 0.056, "cells": 124, "mean_from_the_stack_with_no_layer": -0.07}, "r2SCAN": {"vacuum_step_hafnia_less_silica_eV": -0.838, "slab_gap_eV": 1.805, "highest_filled_state_shares": {"O": 0.95, "Si": 0.0, "Hf": 0.05, "V": 0.0, "Ta": 0.0}, "lowest_empty_state_shares": {"O": 0.26, "Si": 0.0, "Hf": 0.01, "V": 0.72, "Ta": 0.01}, "threshold_shift_V": -0.113, "largest_force_left_eV_per_angstrom": 0.081, "dopants": {"Ta": {"effective_coordination_number": 4.96, "oxygen_bond_angstrom": 1.932, "share_of_its_oxygens_on_Si": 0.25, "share_of_its_oxygens_on_Hf": 0.7}, "V": {"effective_coordination_number": 3.98, "oxygen_bond_angstrom": 1.716, "share_of_its_oxygens_on_Si": 0.13, "share_of_its_oxygens_on_Hf": 0.67}}, "Si_O_Si_bridges": 44, "oxygens_on_one_Si": 8, "O_O_bonds": 0}, "structure_from_the_learned_potentials": {"cell_angstrom": [10.5, 10.5, 30.0], "elements": "O O O O Si O O Si O O O Si O O Si O O Si O O O O O O O O O O Si O Si O Si O O Si O Si O O O O Si O Si O O Si O O Si Si Si O O Si O O O O O Si Si O Si Si O Si Si Si O O O O O O O O O O Hf Hf Hf Hf Hf O Hf O O Hf Hf O O O O O O O O Hf O O O Hf Hf O Hf O O Hf Hf O Hf O O Hf O O O O O O Hf O O Hf Hf Hf O O Hf Hf Hf O Hf O O O O O O O O O V O Ta O O Ta O O O O O Ta V O Ta O O O O O O V O V O O O O", "tags": "0100001010110000100011001011011001110111011010101010100011111110001101102121212122212111221212222211221212211112222121111221121121112222111112211111111111111111111111111111", "positions_angstrom": [[1.927, 1.31, 7.744], [8.177, 8.488, 12.503], [3.949, 4.829, 5.973], [0.362, 1.265, 5.624], [1.901, 1.433, 6.112], [4.692, 8.739, 5.489], [6.613, 6.328, 12.373], [2.369, 4.428, 6.103], [1.295, 1.329, 12.126], [0.579, 6.617, 7.547], [0.518, 6.539, 11.857], [7.503, 6.054, 11.049], [9.398, 4.539, 7.324], [5.057, 4.369, 8.174], [8.849, 8.543, 6.169], [2.846, 0.21, 5.597], [0.98, 9.138, 12.011], [0.757, 1.27, 8.861], [10.086, 7.746, 5.448], [2.122, 8.178, 5.968], [8.143, 0.624, 12.439], [8.769, 5.222, 11.574], [7.41, 8.107, 5.536], [7.438, 3.297, 8.55], [5.208, 3.138, 10.311], [5.612, 6.641, 6.783], [4.814, 7.894, 9.626], [2.293, 7.635, 10.242], [5.364, 5.053, 6.743], [0.44, 3.911, 12.027], [4.078, 4.08, 11.025], [6.166, 9.104, 7.607], [8.04, 3.655, 7.072], [2.764, 3.187, 11.068], [0.088, 5.156, 9.658], [8.812, 8.367, 9.366], [9.86, 1.13, 8.056], [1.733, 10.436, 11.397], [3.308, 10.112, 11.509], [0.58, 2.53, 9.843], [2.357, 2.89, 5.55], [8.199, 9.712, 10.11], [8.012, 8.325, 14.102], [6.804, 4.389, 6.262], [1.256, 2.731, 11.306], [1.598, 4.3, 7.559], [4.072, 7.132, 12.138], [5.981, 8.136, 6.3], [6.02, 9.743, 11.826], [1.528, 5.65, 5.348], [4.807, 0.221, 11.304], [9.491, 1.085, 6.469], [6.138, 3.923, 9.267], [8.904, 10.156, 6.017], [3.611, 9.394, 7.795], [0.962, 7.053, 6.03], [4.537, 4.469, 12.556], [10.319, 8.161, 9.859], [7.908, 7.232, 10.047], [1.228, 0.07, 9.851], [6.593, 5.2, 10.081], [7.64, 9.798, 11.65], [3.763, 7.056, 10.541], [8.875, 8.168, 7.743], [4.966, 9.235, 8.686], [0.256, 5.11, 8.062], [3.762, 5.461, 10.236], [10.334, 5.199, 11.262], [3.306, 9.262, 6.196], [0.891, 7.86, 11.006], [5.068, 0.062, 9.66], [8.444, 2.309, 6.249], [2.633, 6.517, 24.589], [2.806, 10.435, 20.926], [2.629, 1.268, 24.592], [3.724, 0.525, 18.54], [6.131, 8.957, 24.648], [1.231, 1.583, 18.228], [4.378, 1.308, 22.638], [1.063, 1.806, 15.773], [9.632, 5.146, 23.118], [4.381, 2.561, 24.222], [0.882, 7.81, 24.22], [5.1, 2.732, 13.853], [7.88, 7.81, 24.22], [10.361, 7.556, 17.319], [9.403, 4.395, 19.27], [6.09, 5.979, 20.742], [7.88, 1.31, 22.637], [0.881, 2.56, 24.221], [1.012, 1.136, 20.301], [2.632, 8.958, 24.652], [2.422, 7.649, 20.379], [0.883, 4.031, 22.832], [0.877, 1.309, 22.636], [2.631, 3.709, 24.65], [9.63, 6.514, 24.59], [7.878, 6.56, 22.635], [0.754, 5.47, 19.014], [9.716, 9.174, 18.569], [6.129, 6.517, 24.59], [9.631, 3.706, 24.643], [10.098, 7.869, 20.098], [2.633, 10.396, 23.123], [3.032, 9.174, 19.17], [6.131, 1.268, 24.592], [6.131, 5.146, 23.119], [4.083, 2.729, 15.655], [9.796, 5.346, 21.066], [7.908, 0.654, 20.318], [4.406, 1.242, 20.422], [7.881, 9.283, 22.832], [6.131, 10.397, 23.122], [9.632, 8.954, 24.643], [6.132, 3.708, 24.647], [7.01, 7.348, 19.534], [4.379, 6.558, 22.633], [3.826, 5.287, 18.788], [5.224, 3.168, 20.208], [3.103, 10.325, 15.604], [6.126, 3.751, 17.579], [4.381, 4.031, 22.832], [4.381, 7.808, 24.22], [4.925, 8.06, 19.501], [2.838, 3.488, 17.542], [7.881, 2.561, 24.22], [2.768, 1.563, 16.773], [4.489, 4.527, 16.851], [4.381, 9.281, 22.833], [2.492, 5.216, 21.013], [2.156, 3.954, 19.375], [4.181, 6.394, 20.425], [9.633, 10.396, 23.12], [0.885, 9.282, 22.833], [2.631, 5.146, 23.12], [7.88, 4.033, 22.831], [2.887, 8.224, 17.373], [9.753, 0.268, 20.996], [7.995, 2.912, 19.882], [0.322, 3.048, 20.063], [4.795, 1.551, 12.228], [9.631, 1.264, 24.593], [0.88, 6.557, 22.635], [6.057, 0.169, 21.043], [3.275, 8.67, 15.781], [9.355, 7.65, 14.724], [10.096, 1.703, 16.962], [9.7, 3.424, 17.51], [9.13, 0.686, 18.491], [7.57, 1.153, 14.231], [5.48, 6.438, 17.041], [1.064, 9.764, 19.106], [7.802, 9.736, 14.792], [8.728, 1.651, 15.638], [5.051, 4.946, 14.88], [5.105, 6.303, 13.509], [6.441, 2.952, 19.07], [10.194, 9.914, 16.516], [0.75, 6.583, 20.619], [4.05, 7.47, 14.703], [7.035, 2.942, 13.729], [6.292, 1.308, 18.848], [1.553, 8.221, 15.176], [7.93, 9.17, 19.768], [8.108, 5.859, 18.91], [0.006, 8.353, 15.862], [5.137, 9.047, 16.44], [6.223, 7.797, 16.42], [5.804, 0.961, 14.669], [2.728, 2.405, 20.493], [6.709, 7.386, 14.636], [7.48, 8.129, 17.515]]}, "structure_after_r2SCAN": {"cell_angstrom": [10.5, 10.5, 30.0], "elements": "O O O O Si O O Si O O O Si O O Si O O Si O O O O O O O O O O Si O Si O Si O O Si O Si O O O O Si O Si O O Si O O Si Si Si O O Si O O O O O Si Si O Si Si O Si Si Si O O O O O O O O O O Hf Hf Hf Hf Hf O Hf O O Hf Hf O O O O O O O O Hf O O O Hf Hf O Hf O O Hf Hf O Hf O O Hf O O O O O O Hf O O Hf Hf Hf O O Hf Hf Hf O Hf O O O O O O O O O V O Ta O O Ta O O O O O Ta V O Ta O O O O O O V O V O O O O", "tags": "0100001010110000100011001011011001110111011010101010100011111110001101102121212122212111221212222211221212211112222121111221121121112222111112211111111111111111111111111111", "positions_angstrom": [[1.927, 1.31, 7.744], [8.359, 8.481, 12.404], [3.949, 4.829, 5.973], [0.362, 1.265, 5.624], [1.901, 1.433, 6.112], [4.692, 8.739, 5.489], [6.747, 6.442, 12.294], [2.369, 4.428, 6.103], [1.276, 1.274, 12.136], [0.579, 6.617, 7.547], [0.537, 6.495, 11.854], [7.548, 5.993, 10.976], [9.398, 4.539, 7.324], [5.057, 4.369, 8.174], [8.849, 8.543, 6.169], [2.846, 0.21, 5.597], [1.042, 9.1, 12.001], [0.757, 1.27, 8.861], [10.086, 7.746, 5.448], [2.122, 8.178, 5.968], [8.301, 0.61, 12.298], [8.789, 5.152, 11.519], [7.41, 8.107, 5.536], [7.438, 3.297, 8.55], [5.128, 3.048, 10.23], [5.612, 6.641, 6.783], [4.812, 7.865, 9.599], [2.314, 7.598, 10.241], [5.364, 5.053, 6.743], [0.425, 3.862, 12.045], [4.096, 4.039, 11.029], [6.166, 9.104, 7.607], [8.04, 3.655, 7.072], [2.79, 3.164, 11.258], [0.126, 5.131, 9.658], [8.833, 8.313, 9.348], [9.86, 1.13, 8.056], [1.765, 10.412, 11.383], [3.356, 10.154, 11.511], [0.66, 2.529, 9.853], [2.357, 2.89, 5.55], [8.177, 9.643, 10.038], [8.328, 8.327, 14.015], [6.804, 4.389, 6.262], [1.273, 2.691, 11.351], [1.598, 4.3, 7.559], [4.138, 7.062, 12.108], [5.981, 8.136, 6.3], [6.105, 9.696, 11.822], [1.528, 5.65, 5.348], [4.888, 0.188, 11.317], [9.491, 1.085, 6.469], [6.112, 3.866, 9.261], [8.904, 10.156, 6.017], [3.611, 9.394, 7.795], [0.962, 7.053, 6.03], [4.721, 4.442, 12.497], [10.326, 8.126, 9.88], [7.941, 7.101, 9.903], [1.233, 0.056, 9.842], [6.53, 5.09, 10.178], [7.721, 9.771, 11.602], [3.781, 7.003, 10.521], [8.875, 8.168, 7.743], [4.966, 9.235, 8.686], [0.256, 5.11, 8.062], [3.727, 5.401, 10.227], [10.361, 5.154, 11.258], [3.306, 9.262, 6.196], [0.915, 7.82, 11.008], [5.11, 0.039, 9.67], [8.444, 2.309, 6.249], [3.161, 6.439, 24.483], [3.34, 10.363, 20.824], [3.157, 1.19, 24.486], [4.216, 0.485, 18.451], [6.659, 8.879, 24.541], [1.679, 1.512, 18.118], [4.906, 1.229, 22.531], [1.526, 1.793, 15.659], [10.16, 5.068, 23.011], [4.91, 2.482, 24.115], [1.41, 7.731, 24.113], [5.456, 2.722, 13.788], [8.408, 7.732, 24.113], [10.734, 7.525, 17.191], [9.914, 4.353, 19.167], [6.605, 5.95, 20.61], [8.408, 1.232, 22.53], [1.41, 2.481, 24.114], [1.524, 1.08, 20.206], [3.16, 8.88, 24.545], [2.937, 7.601, 20.283], [1.411, 3.953, 22.725], [1.405, 1.23, 22.529], [3.16, 3.63, 24.543], [10.158, 6.436, 24.483], [8.407, 6.481, 22.528], [1.269, 5.43, 18.909], [10.27, 9.146, 18.471], [6.658, 6.438, 24.483], [10.16, 3.627, 24.536], [10.625, 7.815, 19.984], [3.162, 10.318, 23.016], [3.566, 9.12, 19.072], [6.659, 1.189, 24.486], [6.659, 5.068, 23.012], [4.532, 2.673, 15.612], [10.318, 5.283, 20.958], [8.418, 0.585, 20.196], [4.926, 1.187, 20.324], [8.409, 9.204, 22.725], [6.659, 10.318, 23.016], [10.16, 8.876, 24.536], [6.66, 3.63, 24.54], [7.514, 7.301, 19.379], [4.907, 6.479, 22.526], [4.349, 5.186, 18.729], [5.753, 3.096, 20.101], [3.443, 10.271, 15.556], [6.6, 3.677, 17.458], [4.909, 3.952, 22.726], [4.909, 7.73, 24.113], [5.413, 8.004, 19.372], [3.249, 3.469, 17.442], [8.41, 2.482, 24.114], [3.194, 1.531, 16.706], [4.93, 4.464, 16.781], [4.909, 9.202, 22.726], [3.005, 5.166, 20.918], [2.654, 3.906, 19.3], [4.696, 6.342, 20.33], [10.161, 10.318, 23.014], [1.413, 9.204, 22.727], [3.16, 5.067, 23.013], [8.409, 3.954, 22.724], [3.213, 8.132, 17.316], [10.265, 0.201, 20.871], [8.508, 2.866, 19.761], [0.833, 2.99, 19.956], [4.977, 1.516, 12.231], [10.16, 1.186, 24.486], [1.408, 6.479, 22.529], [6.582, 0.109, 20.929], [3.61, 8.623, 15.747], [9.704, 7.643, 14.564], [10.548, 1.674, 16.836], [10.192, 3.391, 17.403], [9.62, 0.636, 18.36], [7.954, 1.173, 14.136], [5.848, 6.365, 16.94], [1.591, 9.726, 19.009], [8.209, 9.76, 14.686], [9.167, 1.664, 15.516], [5.393, 4.9, 14.781], [5.28, 6.26, 13.42], [6.957, 2.88, 18.939], [10.655, 9.879, 16.366], [1.274, 6.532, 20.518], [4.404, 7.453, 14.658], [7.381, 2.944, 13.582], [6.815, 1.236, 18.711], [1.928, 8.13, 15.067], [8.457, 9.105, 19.622], [8.612, 5.803, 18.787], [0.368, 8.309, 15.715], [5.455, 9.001, 16.417], [6.555, 7.751, 16.33], [6.211, 0.975, 14.612], [3.243, 2.341, 20.378], [7.042, 7.407, 14.572], [7.841, 8.061, 17.375]]}, "run_times": ["melt and quench of 2 cells with the learned potential PET-MAD, 64 runs (172 atoms): 1,992 to 7,139 s each on 4 vCPUs (AMD EPYC, Intel Xeon).", "r²SCAN relaxation, 128 runs (172 atoms): 123 to 1,000 s each on 16 vCPUs (AMD EPYC, Intel Xeon).", "HSE06 single point, 4 runs (172 atoms): 624 to 1,039 s each on 16 vCPUs (AMD EPYC, Intel Xeon)."]}